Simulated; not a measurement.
{"formula": "C8H8N2O4S2", "space_group": "P-1", "property": "orbital make-up of the electronic states", "method": {"name": "r²SCAN+rVV10, with Löwdin's projections of the states", "program": "our DFT code", "known_error": "In our tests on 61 crystals, our DFT code and VASP agreed within 0.05 eV on a centre and 1 point on a share nine times in ten, but another choice of orbitals often changes a share by 10 to 60% of itself, and typically moves a centre by 0.1 eV, or by 0.3 for an early metal's d and 0.7 for a metal's p."}, "notes": ["Our DFT code projects the states on free atoms' orbitals, made orthogonal by Löwdin's method, and our own script averages over energy, so counts and shares are approximate.", "A shell's centre is the mean energy of the middle 80% of its filled states, over all its element's atoms, and its marks are the means around their 10% and 90% points. Its count includes its share of the bonds, so a formally empty shell has one too.", "Energies are from the valence-band top, and states are counted down to −12 eV. A shell may have gaps between its marks, so its centre is a mean and needn't be a level. Weight in a distant band can pull a mark far out, and the centre too.", "The shares of the highest filled and the lowest empty state are means over any states that are degenerate with them. Those within 0.3 eV can differ, since a flatter band nearby can outweigh that state.", "The rest of the states lies in shells that aren't named, such as most elements' outer s, or in no orbital, as between the atoms.", "The remaining notes are on the crystal's structure and ground state.", "In a crystal of molecules, the gap in r²SCAN+rVV10 was typically 35 to 45% narrower than by G₀W₀ in our tests."], "caution": "Some of these results are doubtful; see the notes after them.", "structure": {"cell": {"a": 7.303, "b": 7.762, "c": 9.943, "alpha": 85.15, "beta": 87.43, "gamma": 64.44}, "sites": [["C", "2i", 0.0667, 0.1431, 0.0721], ["C", "2i", 0.0945, 0.7187, 0.5325], ["C", "2i", 0.1705, 0.5486, 0.6146], ["C", "2i", 0.1484, 0.7214, 0.3966], ["C", "2i", 0.2315, 0.1221, 0.9802], ["C", "2i", 0.2991, 0.3757, 0.5626], ["C", "2i", 0.2778, 0.5489, 0.3459], ["C", "2i", 0.3498, 0.3783, 0.4266], ["H", "2i", -0.0085, 0.8499, 0.5753], ["H", "2i", 0.1274, 0.5509, 0.7204], ["H", "2i", 0.0911, 0.8533, 0.3324], ["H", "2i", 0.1784, 0.1404, 0.8768], ["H", "2i", 0.2844, 0.2307, 0.9956], ["H", "2i", 0.3574, 0.2431, 0.6255], ["H", "2i", 0.353, -0.0214, -0.0017], ["H", "2i", 0.3295, 0.735, 0.8208], ["O", "2i", 0.1752, 0.5299, 0.1041], ["O", "2i", 0.346, 0.0943, 0.3055], ["O", "2i", 0.3215, 0.9501, 0.6124], ["O", "2i", 0.45, 0.6332, 0.1231], ["N", "2i", 0.065, 0.8424, 0.8545], ["N", "2i", 0.5183, 0.2915, 0.1938], ["S", "2i", 0.3474, 0.5196, 0.1743], ["S", "2i", 0.4824, 0.175, 0.3342]], "relaxed_in": "r²SCAN+rVV10", "starting_structure": "a measured one from the Crystallography Open Database"}, "values": {"filled_shells": {"C 2p": {"electrons_per_atom": 2.9, "centre_eV": -4.02, "lower_mark_eV": -8.6, "upper_mark_eV": -0.5}, "H 1s": {"electrons_per_atom": 0.6, "centre_eV": -4.96, "lower_mark_eV": -8.8, "upper_mark_eV": -2.1}, "O 2p": {"electrons_per_atom": 4.8, "centre_eV": -2.91, "lower_mark_eV": -6.2, "upper_mark_eV": -1.0}, "N 2p": {"electrons_per_atom": 3.9, "centre_eV": -3.29, "lower_mark_eV": -8.9, "upper_mark_eV": -1.0}, "S 3p": {"electrons_per_atom": 1.7, "centre_eV": -7.02, "lower_mark_eV": -10.7, "upper_mark_eV": -4.0}}, "shares_within_0.3_eV_of_the_valence_band_top_percent": {"C 2p": 83, "O 2p": 14, "N 2p": 2, "the rest": 1}, "shares_within_0.3_eV_of_the_conduction_band_bottom_percent": {"C 2p": 82, "O 2p": 6, "S 3p": 5, "the rest": 7}, "shares_of_the_highest_filled_state_percent": {"C 2p": 93, "O 2p": 5, "N 2p": 1}, "shares_of_the_lowest_empty_state_percent": {"C 2p": 81, "O 2p": 7, "S 3p": 5, "the rest": 6}}, "ground_state": {"method": "r²SCAN+rVV10", "program": "our DFT code", "energy_above_hull_meV_per_atom": 323, "magnetic_order": "none"}, "notes_on_the_results": {"notes": ["What a shell has below the lowest energy that is counted, as in the 2s bands of N, O and F, is left out, so its count can be short. That limit may run through a band here, so the marks and centres of S 3p may depend on it.", "The remaining notes are on the crystal's structure and ground state.", "The crystal's relaxation moved far from the starting structure.", "Its volume ends 9% smaller and its cell's c ends 8% shorter than in the measured structure from which it began. The calculation leaves out thermal and zero-point expansion."]}, "run_times": {"this_property": ["Our DFT code, r²SCAN+rVV10 single point with density of states (48 atoms, 48 k-points, 432-point k-mesh for the density of states): 3.3 min on 16 vCPUs (Intel Xeon)."]}}